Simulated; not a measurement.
{"formula": "ScGa7N8", "space_group": "Cm", "property": "point defect", "of": {"defect": "Mg on Ga's site", "site": ["Ga", "4b", 0.2518, 0.2526, 0.5012]}, "method": {"name": "r²SCAN supercell at one k-point, searched from several starting structures in PBEsol, relaxed in VASP, given its energies by single points in our DFT code, corrected for its size, and set against HSE06's band edges, with VASP's changes of energy in a larger supercell of 128 atoms", "program": "VASP 6.6.1 for the supercells' structures, with our DFT code for their energies, our DFT code for the band edges and the permittivity, and pydefect 0.10.1 for the correction", "known_error": "Twenty-four acceptors' levels were 0.26 eV from measured ones on average, and mostly too deep, and localised holes were up to 0.8 eV too deep; formation energies were 0.5 eV off for Schottky and Frenkel pairs, nearly all in halides, and a like calculation of neutral oxygen vacancies was 0.8 eV off; those tests had no larger supercell, with which 21 acceptors' error fell from 0.22 to 0.16 eV. All those tests but the oxygen vacancies' had VASP's energies for the supercells, and not our DFT code's. The cells weren't relaxed again in our DFT code, which would usually change the energies only slightly."}, "notes": ["The remaining notes are on the crystal's structure and ground state.", "The gap in r²SCAN is typically 20 to 30% too narrow, by our tests."], "caution": "Some of these results are doubtful; see the notes after them.", "values": {"host_band_gap_eV": 3.38, "stable_charges": [0, -1], "further_charges_may_be_stable": true, "transition_levels": [{"charges": "0/-1", "above_valence_band_eV": 0.61, "below_conduction_band_eV": 2.77, "kind": "hole localised at the defect"}], "formation_energy_with_fermi_level_at_valence_band_top_eV": {"+1": 2.78, "0": 2.05, "-1": 2.66}, "formation_energy_with_fermi_level_in_mid_gap_eV": 0.97, "growth_for_these_energies": {"favours_the_defect": "most", "chemical_potentials_from_elements_at_0_K_eV": {"Mg": -0.85, "Ga": -0.28}, "in_equilibrium_with": ["the phases into which the crystal would decompose, in its place", "N₂ gas at 1000 K and 1 bar", "solid ScN from the Materials Project", "solid Mg₃N₂ from the Materials Project"]}, "unpaired_electrons": {"0": 1, "-1": 0}}, "structure": {"cell": {"a": 10.434, "b": 6.445, "c": 7.64, "beta": 133}, "sites": [["Sc", "2a", 0, 0, 0], ["Ga", "2a", 0.0884, 0, 0.6671], ["Ga", "2a", 0.504, 0, 0.0043], ["Ga", "2a", 0.5812, 0, 0.6645], ["Ga", "4b", 0.2518, 0.2526, 0.5012], ["Ga", "4b", 0.338, 0.248, 0.1709], ["N", "2a", 0.1984, 0, 0.9997], ["N", "2a", 0.2771, 0, 0.6679], ["N", "2a", 0.6937, 0, 0.0023], ["N", "2a", 0.7623, 0, 0.6538], ["N", "4b", 0.027, 0.2599, 0.1763], ["N", "4b", 0.4406, 0.2518, 0.5021]], "relaxed_in": "r²SCAN", "starting_structure": "an ordered model of a disordered alloy, made by putting other elements into a structure from the Materials Project or the Crystallography Open Database and relaxing it with the learned potential PET-OMat"}, "ground_state": {"method": "r²SCAN", "program": "our DFT code", "energy_above_hull_meV_per_atom": 71, "magnetic_order": "none"}, "notes_on_the_results": {"notes": ["Charges from +1 to −1 were calculated, in a supercell of 64 atoms whose images lie 10.0 Å apart. There, at one mean-value k-point, away from Γ, VASP relaxed 44 defect structures with PBEsol, and then, with r²SCAN, the best at each charge that the defect held. A relaxation stops, often at its first step in the second functional, once it is predicted to gain under 4 meV more in the first or 8 meV in the second, and that gain is counted. One that runs out of steps may have up to 50 meV left. The size correction (after Kumagai and Oba) uses a static permittivity of 10.1 to 11.2 by axis. Each of three sites of Ga had its own search through the charges. The numbers here are for the site Ga4, on which the defect costs least in r²SCAN, to within 0.05 eV, at a charge of 0. Of the five sites that Ga has, only three were calculated.", "Aligned by the mean electrostatic potential, HSE06's valence-band top lies 0.53 eV below r²SCAN's, and its conduction-band bottom 0.28 eV above r²SCAN's, whose gap is 2.56 eV with the supercell's settings. Unless it is said below, a deep level stays put while those edges move, so its depth changes by that edge's shift.", "The formation energies and levels are from single points in our DFT code with r²SCAN, at the same k-point, on the structures that VASP relaxed: the perfect cell's and the defect's at charges of +1, 0 and −1, and also as the trapped hole distorts it. The elements' energies are our DFT code's too, as the chemical potentials are. The structures, the spins, the orbitals that decide which states count, the changes in the larger supercell and the relaxation that follows a capture are VASP's. So are r²SCAN's own gap and band edges above. Any other structure's energy is VASP's, plus the two codes' difference at the nearest of those charges.", "With r²SCAN, VASP also relaxed the states that are stable or nearly so in a larger supercell, of 128 atoms whose images lie 12.3 Å apart, and corrected them likewise. That changed their energies by +0.05 eV at 0 with the hole trapped and +0.04 eV at −1. The results include those changes, while the structures, the relaxation that follows a capture and any other state's energy are the first cell's. Counting from the valence-band top, the first cell alone gave (0/−1) at 0.62 eV.", "At the level (0/−1) the hole is localised on a pair of N that were 3.25 Å apart. Its energy is taken from the orbital that it empties, in the distorted cell with that orbital filled, since r²SCAN would spread it out, and moves with the valence-band top from r²SCAN to HSE06. It isn't known whether the defect can turn positive, since no starting structure put a second hole into the first one's distortion.", "At a charge of −1, it has 4 N at 2.02 to 2.06 Å, where Ga had 4 N at 1.93 to 1.97 Å. At a charge of 0 the defect has the localised hole. It is shared by two N, which close from 3.25 to 3.03 Å and hold 33% and 24% of its orbital.", "At a charge of +1 it or the atoms near it can rearrange, but the best such structure that was found misses being stable by 0.73 eV where it comes nearest: it has 4 N at 1.95 to 2.00 Å, where Ga had 4 N at 1.93 to 1.97 Å, and lies 0.5 Å off the site, and 2 N atoms have moved 0.7 Å off their sites.", "These energies put the crystal 71 meV per atom above its competing phases of other formulas, so it is taken as level with them, which narrows the chemical potentials' range or fixes them.", "The following capture's numbers are only for information, and aren't settled, since the carrier is loosely trapped, and in GaN such a one's emission came out 0.8 eV too low. At a charge of 0 the defect can capture an electron from the conduction-band bottom, which frees 2.77 eV. The atoms then move, by 1.5 amu^½ Å in mass-weighted distance, and give 0.47 eV to phonons, so the emission peaks at 2.31 eV. Of that relaxation, 0.16 eV is the correction for the cell's size, mostly for the ions' polarisation beyond it. The motion and its forces are only those within the cell. By the forces that set off that motion, the phonons' mean energy is 61 meV, and so the Huang–Rhys factor is 7.6. That makes the band 0.40 eV wide at half its height in the cold, and 0.44 eV at 300 K. The two states' parabolas cross 2.9 eV up, which is the classical barrier to capture without light. Any error in HSE06's gap passes into these energies.", "The levels on the other sites are only for information, and are from r²SCAN's energies in the first supercell, counted from HSE06's valence-band top. On Ga1 it costs 0.08 eV less in mid-gap, and has (0/−1) at 0.47 eV. On Ga5 it costs 0.06 eV less in mid-gap, and has (0/−1) at 0.48 eV.", "N₂ is taken as no richer than at 1000 K and 1 bar, and all else is at 0 K. With the Fermi level less than 0.72 eV below the conduction-band bottom its energy is below zero, so it would form until it had pushed the Fermi level back. No growth is in equilibrium with so unstable a crystal. Its own atoms' chemical potentials are on average 0.07 eV higher than those that are used, and one element's may be several times that, which would shift the formation energies, but not the levels.", "In GaN, two holes that spread as far over their neighbours as this one still came out about 0.2 eV too deep in the larger supercell. Only the nearest neighbours are listed, so longer bonds may be left out. An element's sites are numbered in the order in which the structure lists them. HSE06 often makes so wide a gap too narrow, by a few tenths of an eV or, in the widest, by over 2 eV, so levels may lie further from one edge or both than is given, and one just inside the true gap may be missed. The edges' error also passes into the formation energies of charged states, and of those with a shallow or localised carrier."]}, "run_times": {"this_property": ["Our DFT code, r²SCAN single point, 6 runs: from 11 s (16 atoms, 45 k-points) to 65 s (64 atoms, 1 k-point, spin-polarised) on 4 vCPUs (Intel Xeon), summing to 3.4 min.", "Our DFT code, HSE06 single point with band energies (16 atoms, 45 k-points, bands at 5 k-points): 92 s on 16 vCPUs (AMD EPYC).", "Our DFT code, r²SCAN single point with band energies, 2 runs (16 atoms, 100 k-points): 21 s (bands at 4 k-points) and 43 s (bands at 14 k-points) on 4 vCPUs.", "Our DFT code, r²SCAN DFPT Γ-point phonons, permittivity and Born charges with their ground state (16 atoms, 96 k-points, further k-points of its own for the field's response): 2.6 min on 4 vCPUs (AMD EPYC 9R45).", "pydefect, finite-size charge corrections, 56 runs: 2 to 4 s each on 4 vCPUs, summing to 2.0 min.", "Its runs, timed or not, include those on the perfect crystal, and any on an element, but not those behind its hull of competing phases."]}}